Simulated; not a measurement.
{"property": "core-level binding energies and their shifts (XPS)", "surface": "bare Cu(111)", "species": "AlH3(NEtMe2) ((ethyldimethylamine)trihydridoaluminium), adsorbed whole. Its Al is bonded to 3 Cu of the surface; 2 of its H are each bonded to 1 Cu of the surface.", "structure_from": "r²SCAN+rVV10 in our DFT code relaxed it, after a search with a learned potential. It's the lowest structure found in which the adsorbate stays whole, but the search also met a lower product of a reaction. In that functional it lies at -2.00 eV from the clean slab and the free adsorbate.", "series": ["Core levels after adsorption of compounds of Al on bare Cu(111), changing the ligands", "Core levels after adsorption of AlH3(NEtMe2) on the metals, nitrides and oxides that meet in selective deposition, changing the surface"], "slab": "The slab was cut from the bulk crystal, with 4 atomic layers. The lowest 2 are held at the bulk's places. Here its cell has 64 Cu, Al, 14 H, 4 C and N in all, on 0.88 nm², which makes 1.14 of the added species per nm².", "definition": "A binding energy is the energy that takes one electron out of that atom's core shell, with the other electrons relaxed and the nuclei held, as in the main line of an X-ray photoelectron spectrum (XPS). It counts from the Fermi level. For a shift from a gas, the clean face's work function is added. A shift is this line less the other, so that a positive one is a higher binding energy. Its initial-state part is the change in the depth of the shell's Kohn–Sham level without a hole, and its final-state part is the rest, which is negative where the hole is better screened. Satellites, multiplets and vibrations are left out.", "method": "Plane-wave PAW DFT in VASP 6.6.1, in r²SCAN, RPBE and PBEsol, all on that one structure, with a cutoff of 450 eV, real-space projectors, Gaussian smearing of 0.15 eV, a shifted 4×4 mesh, and the Coulomb kernel cut off across the vacuum. The PAW files are Cu, Al_GW, H, C and N_GW. Each energy is the difference of two self-consistent total energies, with and without the hole (ΔSCF). The hole is spherical and has no spin, and the rest of the core is frozen. The runs have no spin. The electron goes to the Fermi level. Our own classical correction, for a charge and its mirror image with the calculated dipole, takes out the repulsion of the hole's periodic images. Charges are Bader's, from critic2, and count the hole's own. They're only a rough guide to a shift, since a hole makes its atom's basin swell, and the border between two atoms of one element moves easily. So a species' gain of Bader electrons overstates what the hole draws from the slab, most of all where its atom is bonded to the surface. A bond here is a distance within about 0.4 Å of the sum of two covalent radii.", "scale": "The calculation gives only differences, so each functional is made to match one measured line of each element, which no shift depends on: Al 2p3/2 at 72.7 eV from the Fermi level in aluminium (as given by Preobrajenski et al., 2021); N 1s at 405.52 eV in NH3 gas (as given by Jana and Herbert, 2023); C 1s at 290.84 eV in CH4 gas (as given by Wang and Chong, 2025); Cu 2p3/2 at 932.7 eV from the Fermi level in copper (as given by the X-Ray Data Booklet).", "known_errors": "Our lab check was on faces of metals, clean and with atoms or small molecules. r²SCAN missed 19 measured shifts of the substrate's own top atoms by 0.07 eV on average, or 20% of their mean size (RPBE by 0.06 eV and PBEsol by 0.06 eV), and by 0.1 at most, and had the right sign in 15 of the 15 of 0.2 eV or more. It missed 34 binding energies by 0.20 eV on average, or 0.05% (RPBE by 0.26 eV and PBEsol by 0.27 eV), and by 0.7 at most. In a change of those from one species or surface to another it missed by 0.29 eV, or 23% of the changes' mean size. That met our own marks. It had no case like this one, with such a species on this sort of substrate, so these values' errors may be larger. The scale of Al is set in a metallic crystal, and carries over to other materials less well. On such scales r²SCAN's binding energies of gases were off from measurements by -0.1 to +0.1 eV for Sn, -1.2 to -0.3 eV for Ti, -1.1 to -0.3 eV for Cr, +0.3 to +0.4 eV for Fe and +0.2 to +0.9 eV for Co (at most 0.3%), and no other element was tested. A distance between such a line and another element's has that error too, and shifts between like compounds should be surer. On the molecules by which we chose the PAW files, r²SCAN's shifts differed on average from those of all-electron PySCF, whose whole core relaxes, by 0.15 eV for Al (6%; 6 molecules; 0.09 eV in the final-state part alone), 0.04 eV for N (1%; 8 molecules; 0.02 eV in the final-state part alone), 0.05 eV for C (1%; 10 molecules; 0.03 eV in the final-state part alone) and 0.09 eV for Cu (16%; 3 molecules; 0.10 eV in the final-state part alone). In tests on Al, Cu or Ru, a line moved by 0.02 eV on average and 0.07 at most with the holes twice as far apart, at the same coverage (6 holes, in PBEsol); by 0.01 eV on average and 0.02 at most with a finer k-mesh (6 holes, in PBEsol); by 0.04 eV on average and 0.14 at most with a cutoff of 600 eV and exact projectors (6 holes, in r²SCAN). At the top of a tall species the holes' distance moved one by 0.11 eV. No thicker slab of a metal was tested. No shift of a surface species from a free molecule was checked against measurements, and such a one also has the error of the face's vacuum level. The lines are for this coverage, and include the field of the species in the other cells. In three PBEsol tests outside metals, a quarter of the coverage moved a line by 0.14 to 0.37 eV, or 14 to 27% of the species' change to the vacuum level. A line also depends on its structure: bonds 0.02 Å shorter moved one molecule's Hf 4f by 0.22 eV.", "substrate": {"about": "Its own lines are of a hole in a supercell of 64 atoms of the bulk crystal, at the slab's calculated lattice. The scales' crystals have lattices of their own, so even a pure metal's line can differ a little from the one that sets its scale.", "binding_energy_eV": {"Cu 2p3/2": {"r²SCAN": 932.8, "RPBE": 932.81, "PBEsol": 932.81}}, "clean_face's_work_function_eV": {"r²SCAN": 4.85, "RPBE": 4.61, "PBEsol": 4.92}, "work_function_with_the_species_in_r²SCAN_eV": 2.97}, "lines": [{"line": "Al 2p3/2", "atom": "Al1", "which_is": "Al in AlH3(NEtMe2), bonded to 3 H and N, and to 3 Cu of the surface", "atoms_like_it_with_itself": 1, "bond_lengths_ang": {"H": [1.59, 1.78, 1.78], "N": [2.07], "surface Cu": [2.46, 2.46, 2.76]}, "height_over_the_clean_face's_outermost_heavy_atom_ang": 2.1, "binding_energy_eV": {"r²SCAN": 73.31, "RPBE": 73.33, "PBEsol": 73.21}, "shifts": [{"from": "free AlH3(NEtMe2)'s Al bonded to 3 H and N", "eV": {"r²SCAN": -0.25, "RPBE": -0.45, "PBEsol": -0.23}, "initial-state_part_in_r²SCAN_eV": 2.56, "final-state_part_in_r²SCAN_eV": -2.81}], "in_r²SCAN": {"bader_charge_without_and_with_the_hole_e": [2.18, 1.62], "species'_gain_of_bader_electrons_with_the_hole": 1.08, "correction_for_the_hole's_images_already_included_eV": -0.02}}, {"line": "N 1s", "atom": "N2", "which_is": "N in AlH3(NEtMe2), bonded to 3 C and Al", "atoms_like_it_with_itself": 1, "bond_lengths_ang": {"C": [1.48, 1.48, 1.49], "Al": [2.07]}, "height_over_the_clean_face's_outermost_heavy_atom_ang": 3.6, "doubt": "With a hole in every cell the work function is under 2 eV, so the species probably draws too many electrons. In one such test, putting the holes twice as far apart cut those by 30%, and the line by 0.11 eV.", "binding_energy_eV": {"r²SCAN": 401.23, "RPBE": 401.3, "PBEsol": 401.27}, "shifts": [{"from": "free AlH3(NEtMe2)'s N bonded to 3 C and Al", "eV": {"r²SCAN": -0.24, "RPBE": -0.36, "PBEsol": -0.27}, "initial-state_part_in_r²SCAN_eV": 1.43, "final-state_part_in_r²SCAN_eV": -1.67}], "in_r²SCAN": {"bader_charge_without_and_with_the_hole_e": [-1.27, -1.2], "species'_gain_of_bader_electrons_with_the_hole": 0.54, "correction_for_the_hole's_images_already_included_eV": -0.18}}, {"line": "C 1s", "atom": "C3", "which_is": "C in AlH3(NEtMe2), bonded to 2 H, N and C", "atoms_like_it_with_itself": 1, "bond_lengths_ang": {"H": [1.1, 1.1], "N": [1.49], "C": [1.52]}, "height_over_the_clean_face's_outermost_heavy_atom_ang": 3.1, "doubt": "With a hole in every cell the work function is under 2 eV, so the species probably draws too many electrons. In one such test, putting the holes twice as far apart cut those by 30%, and the line by 0.11 eV.", "binding_energy_eV": {"r²SCAN": 286.29, "RPBE": 286.28, "PBEsol": 286.19}, "shifts": [{"from": "free AlH3(NEtMe2)'s C bonded to 2 H, N and C", "eV": {"r²SCAN": -0.93, "RPBE": -1.09, "PBEsol": -0.97}, "initial-state_part_in_r²SCAN_eV": 1.08, "final-state_part_in_r²SCAN_eV": -2.01}], "in_r²SCAN": {"bader_charge_without_and_with_the_hole_e": [0.31, -0.77], "species'_gain_of_bader_electrons_with_the_hole": 0.46, "correction_for_the_hole's_images_already_included_eV": -0.12}}, {"line": "C 1s", "atom": "C4", "which_is": "C in AlH3(NEtMe2), bonded to 3 H and N", "atoms_like_it_with_itself": 2, "bond_lengths_ang": {"H": [1.09, 1.09, 1.09], "N": [1.48]}, "height_over_the_clean_face's_outermost_heavy_atom_ang": 4.4, "doubt": "With a hole in every cell the work function is under 2 eV, so the species probably draws too many electrons. In one such test, putting the holes twice as far apart cut those by 30%, and the line by 0.11 eV. The hole draws much of an electron from the slab, although it lies over 4 Å above the surface. That state may be weak in a spectrum, whose main line would then lie higher.", "binding_energy_eV": {"r²SCAN": 287.15, "RPBE": 287.04, "PBEsol": 286.97}, "shifts": [{"from": "free AlH3(NEtMe2)'s C bonded to 3 H and N", "eV": {"r²SCAN": 0.01, "RPBE": -0.26, "PBEsol": -0.07}, "initial-state_part_in_r²SCAN_eV": 1.37, "final-state_part_in_r²SCAN_eV": -1.36}], "in_r²SCAN": {"bader_charge_without_and_with_the_hole_e": [0.34, -0.84], "species'_gain_of_bader_electrons_with_the_hole": 0.66, "correction_for_the_hole's_images_already_included_eV": -0.08}}, {"line": "C 1s", "atom": "C5", "which_is": "C in AlH3(NEtMe2), bonded to 3 H and C", "atoms_like_it_with_itself": 1, "bond_lengths_ang": {"H": [1.09, 1.09, 1.09], "C": [1.52]}, "height_over_the_clean_face's_outermost_heavy_atom_ang": 4.1, "doubt": "With a hole in every cell the work function is under 2 eV, so the species probably draws too many electrons. In one such test, putting the holes twice as far apart cut those by 30%, and the line by 0.11 eV. The hole draws much of an electron from the slab, although it lies over 4 Å above the surface. That state may be weak in a spectrum, whose main line would then lie higher.", "binding_energy_eV": {"r²SCAN": 286.05, "RPBE": 285.99, "PBEsol": 285.91}, "shifts": [{"from": "free AlH3(NEtMe2)'s C bonded to 3 H and C", "eV": {"r²SCAN": -0.07, "RPBE": -0.32, "PBEsol": -0.14}, "initial-state_part_in_r²SCAN_eV": 1.34, "final-state_part_in_r²SCAN_eV": -1.41}], "in_r²SCAN": {"bader_charge_without_and_with_the_hole_e": [0.07, -1.14], "species'_gain_of_bader_electrons_with_the_hole": 0.55, "correction_for_the_hole's_images_already_included_eV": -0.09}}, {"line": "Cu 2p3/2", "atom": "Cu6", "which_is": "surface Cu bonded to H and 9 Cu, and to Al of the species", "atoms_like_it_with_itself": 2, "bond_lengths_ang": {"H": [1.6], "Cu": "2.50 to 2.60", "species Al": [2.46]}, "height_over_the_clean_face's_outermost_heavy_atom_ang": 0.1, "binding_energy_eV": {"r²SCAN": 933.25, "RPBE": 933.25, "PBEsol": 933.26}, "shifts": [{"from": "the substrate's own line", "eV": {"r²SCAN": 0.45, "RPBE": 0.44, "PBEsol": 0.45}, "initial-state_part_in_r²SCAN_eV": 0.63, "final-state_part_in_r²SCAN_eV": -0.18}], "in_r²SCAN": {"bader_charge_without_and_with_the_hole_e": [-0.09, 0.45], "correction_for_the_hole's_images_already_included_eV": 0.0}}, {"line": "Cu 2p3/2", "atom": "Cu7", "which_is": "surface Cu bonded to 9 Cu, and to Al of the species", "atoms_like_it_with_itself": 1, "bond_lengths_ang": {"Cu": "2.47 to 2.57", "species Al": [2.76]}, "height_over_the_clean_face's_outermost_heavy_atom_ang": 0.0, "binding_energy_eV": {"r²SCAN": 932.71, "RPBE": 932.71, "PBEsol": 932.7}, "shifts": [{"from": "the substrate's own line", "eV": {"r²SCAN": -0.1, "RPBE": -0.1, "PBEsol": -0.11}, "initial-state_part_in_r²SCAN_eV": -0.21, "final-state_part_in_r²SCAN_eV": 0.11}], "in_r²SCAN": {"bader_charge_without_and_with_the_hole_e": [-0.1, 0.38], "correction_for_the_hole's_images_already_included_eV": 0.0}}], "agreement_of_the_functionals": {"shifts_whose_sign_they_agree_on": 4, "shifts_whose_sign_they_disagree_on": 0, "other_shifts_within_0.1_eV_of_zero_in_one_or_more": 3, "their_mean_span": "0.15 eV, or 51% of the shifts' mean size"}, "clean_face's_top_atoms'_binding_energies_in_r²SCAN_eV": ["Cu bonded to 9 Cu, 0.0 Å deep: 932.48", "Cu bonded to 12 Cu, 2.0 Å deep: 932.77"], "structure": {"about": "In Å, with z along the outward normal. The atoms with lines are numbered, and the rest of the species and the slab's nearest atoms follow.", "cell_ang": [[10.07, 0.0, 0.0], [-5.035, 8.721, 0.0], [0.0, 0.0, 22.0]], "atoms": ["Al1 0.00 0.00 0.00", "N2 1.23 -0.71 1.51", "C3 2.43 -1.39 0.95", "C4 0.42 -1.64 2.32", "C5 3.41 -1.98 1.95", "Cu6 -0.25 -1.36 -2.04", "Cu7 -1.51 0.87 -2.14", "H -1.11 0.64 0.95", "H -0.37 -1.67 -0.48", "H 1.26 1.16 -0.48", "C 1.61 0.46 2.33", "H 4.23 -2.43 1.38", "H 2.97 -2.76 2.56", "H 3.86 -1.22 2.60", "H 2.94 -0.66 0.32", "H 2.06 -2.18 0.29", "H 2.25 1.12 1.74", "H 0.71 1.00 2.61", "H 2.14 0.14 3.23", "H -0.52 -1.14 2.59", "H 0.95 -1.93 3.23", "H 0.19 -2.53 1.73", "Cu 1.06 0.89 -2.04", "Cu -2.73 1.58 -4.17", "Cu -0.20 1.57 -4.14", "Cu -1.46 -0.61 -4.14", "Cu -4.01 0.86 -2.13", "Cu -2.75 3.04 -2.13", "Cu -1.50 -3.52 -2.12", "Cu 1.04 -3.53 -2.14", "Cu -2.78 -1.33 -2.12", "Cu -0.22 -2.78 -4.15", "Cu -0.24 3.07 -2.12", "Cu 1.03 -0.59 -4.12", "Cu 2.32 -1.34 -2.17", "Cu -2.73 -5.66 -2.12", "Cu -6.49 0.86 -2.14", "Cu -1.48 5.21 -2.13", "Cu -5.26 -1.32 -2.13", "Cu -1.47 3.75 -4.16", "Cu -3.99 -0.60 -4.16", "Cu -2.73 -2.78 -4.15"]}, "run_times": ["the ground state of a slab in VASP, in PBEsol and then RPBE and then r²SCAN (84 atoms): 1,352 s on 16 vCPUs (AMD EPYC).", "a core hole of a slab in VASP, in PBEsol and then RPBE and then r²SCAN, 7 runs (84 atoms): 1,414 to 3,503 s each on 16 vCPUs (AMD EPYC, Intel Xeon)."]}